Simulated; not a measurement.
{"formula": "Zr3NbN3", "space_group": "Cmcm", "property": "orbital make-up of the electronic states", "method": {"name": "r²SCAN, with Löwdin's projections of the states", "program": "our DFT code", "known_error": "In our tests on 61 crystals, our DFT code and VASP agreed within 0.05 eV on a centre and 1 point on a share nine times in ten, but another choice of orbitals often changes a share by 10 to 60% of itself, and typically moves a centre by 0.1 eV, or by 0.3 for an early metal's d and 0.7 for a metal's p."}, "notes": ["Our DFT code projects the states on free atoms' orbitals, made orthogonal by Löwdin's method, and our own script averages over energy, so counts and shares are approximate.", "A shell's centre is the mean energy of the middle 80% of its filled states, over all its element's atoms, and its marks are the means around their 10% and 90% points. Its count includes its share of the bonds, so a formally empty shell has one too.", "What a shell has below the lowest energy that is counted, as in the 2s bands of N, O and F, is left out, so its count can be short.", "Energies are from the Fermi level, and states are counted down to −12 eV. A shell may have gaps between its marks, so its centre is a mean and needn't be a level. Weight in a distant band can pull a mark far out, and the centre too.", "Densities of states are of both spins, and are converged to about 5%, except beside narrow peaks and in dips. Those at the Fermi level are averaged over about 0.1 eV, so beside a steep edge they take in its tail.", "The rest of the states lies in shells that aren't named, such as most elements' outer s, or in no orbital, as between the atoms. Most metals' empty p shells aren't projected on, so their neighbours' counts and shares take in part of that weight."], "values": {"filled_shells": {"Zr 4d": {"electrons_per_atom": 2.6, "centre_eV": -3.45, "lower_mark_eV": -6.3, "upper_mark_eV": -0.5}, "Nb 4d": {"electrons_per_atom": 3.8, "centre_eV": -2.4, "lower_mark_eV": -5.9, "upper_mark_eV": -0.3}, "N 2p": {"electrons_per_atom": 4.1, "centre_eV": -5.23, "lower_mark_eV": -6.5, "upper_mark_eV": -3.6}}, "states_at_the_fermi_level_per_eV_per_atom": 0.48, "mean_states_per_eV_per_atom_in_ranges_from_the_fermi_level": {"−1.5 to 0 eV": 0.41, "−0.3 to 0 eV": 0.46, "0 to 0.3 eV": 0.46, "0 to 1.5 eV": 0.38}, "shares_at_the_fermi_level_percent": {"Zr 4d": 49, "Nb 4d": 35, "N 2p": 12, "the rest": 5}, "states_at_the_fermi_level_per_eV_per_atom_of_its_element": {"Zr 4d": 0.55, "Nb 4d": 1.19, "N 2p": 0.13}}, "structure": {"cell": {"a": 8.821, "b": 9.109, "c": 4.628}, "sites": [["Zr", "4c", 0, 0.1194, 0.25], ["Zr", "8g", 0.2401, 0.376, 0.25], ["Nb", "4c", 0, 0.6389, 0.25], ["N", "4c", 0, 0.8746, 0.25], ["N", "8g", 0.2466, 0.6251, 0.25]], "relaxed_in": "r²SCAN", "starting_structure": "a calculated one from the Alexandria database"}, "ground_state": {"method": "r²SCAN", "program": "our DFT code", "energy_above_hull_meV_per_atom": 78, "magnetic_order": "none"}, "notes_on_the_results": {"notes": ["Within 1.5 eV of the Fermi level the density of states, per eV and atom and averaged over about 0.1 eV, is highest (0.48) at the Fermi level. Within 1.5 eV of the Fermi level it is lowest (0.29) at +0.65 eV."]}, "run_times": {"this_property": ["Our DFT code, r²SCAN single point with density of states (14 atoms, 288 k-points, 1,694-point k-mesh for the density of states): 35 s on 16 vCPUs (Intel Xeon)."]}}